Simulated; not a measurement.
{"formula": "LaCrSe3", "space_group": "Pnma", "property": "phonon spectrum", "method": {"name": "harmonic phonons by finite displacements in r²SCAN", "program": "The DFT code for the forces and phonopy 4.13 for the interpolation, with our own scripts for the force constants and sums", "known_error": "In our tests of r²SCAN on magnetic insulators, mostly with a U, the highest optical frequency at Γ, without any longitudinal shift, was typically 1% from the measured one and at worst 35% (17 crystals), and the entropy, which lacks the spins' part, up to 22% too low (4)."}, "notes": ["The force constants are from frozen waves at 8 distinct wavevectors, on a superlattice that is at least 7 Å across.", "Its magnetic state has less symmetry than its space group, as has any distortion that comes with it, which can split modes, and where it makes two kinds of one named point, the softer is listed.", "On a superlattice under 10 Å across the displacements may be off by 5% or more, since it has few of the long waves on which they rest.", "The sums over the modes are given whether or not the crystal survives to each temperature, and leave out anharmonicity, thermal expansion and the spins' part.", "An instability between the calculated wavevectors could be missed, as could a weak one to a uniform strain.", "The Debye temperature is that of a Debye spectrum with the same mean frequency, and can lie far from the usual one, which rests on the sound waves.", "The dispersion's lines are in the reciprocal axes of the conventional cell, and run from Γ up to the wave that doubles the primitive cell. A point with * is interpolated, which is least sure for the lowest branches, and can make a real mode imaginary. On a superlattice under 10 Å across, a low mode with * can be off by half or more, as one was in our test of HfVGe. The moments make some equivalent directions unlike. Each line is only one of those, and its indices don't say which. Without the LO–TO splitting, its longitudinal modes may be too low at ζ = 0, and any interpolated point is less sure.", "Wavevectors q are in the reciprocal axes of the conventional cell.", "The remaining notes are on the crystal's structure and ground state.", "r²SCAN can choose the wrong magnetic order, or give one to a crystal that really has none."], "caution": "Some of these results are doubtful; see the notes after them.", "structure": {"cell": {"a": 8.256, "b": 3.997, "c": 13.824}, "sites": [["La", "4c", 0.091, 0.25, 0.1717], ["Cr", "4c", 0.3394, 0.25, 0.9482], ["Se", "4c", 0.1931, 0.25, 0.788], ["Se", "4c", 0.3396, 0.25, 0.5054], ["Se", "4c", 0.487, 0.25, 0.1066]], "relaxed_in": "r²SCAN", "starting_structure": "a calculated one from the Materials Project"}, "values": {"has_imaginary_modes": false, "highest_frequency_cm-1": 285, "optical_frequencies_at_gamma_cm-1": [52, 57, 59, 61, 77, 79, 80, 85, 86, 86, 91, 94, 101, 102, 106, 108, 110, 113, 118, 120, 121, 124, 132, 134, 134, 137, 139, 142, 145, 148, 150, 150, 152, 156, 160, 161, 165, 165, 171, 174, 179, 183, 183, 192, 194, 213, 217, 222, 226, 241, 242, 243, 245, 266, 269, 277, 281], "frequencies_at_zone_boundary_cm-1": {"q = (0, 0, 1/2)": [29, 29, 32, 32, 54, 54, 71, 71, 78, 78, 80, 80, 90, 90, 98, 98, 104, 104, 112, 112, 118, 118, 122, 122, 127, 127, 137, 137, 139, 139, 145, 145, 150, 150, 156, 156, 161, 161, 161, 162, 171, 171, 176, 176, 180, 180, 194, 194, 214, 215, 224, 224, 241, 241, 245, 245, 271, 271, 283, 284], "q = (1/2, 0, 1/2)": [43, 43, 56, 56, 62, 62, 62, 62, 72, 73, 83, 84, 90, 90, 93, 93, 101, 102, 110, 110, 117, 117, 124, 125, 130, 130, 132, 132, 135, 135, 142, 142, 146, 146, 155, 155, 156, 156, 167, 167, 172, 173, 177, 177, 188, 189, 190, 190, 217, 217, 223, 223, 237, 238, 250, 250, 272, 272, 277, 277], "q = (1/2, 0, 0)": [44, 44, 56, 56, 60, 60, 68, 68, 73, 73, 78, 78, 81, 81, 99, 99, 102, 103, 113, 113, 119, 119, 121, 121, 130, 130, 132, 132, 135, 135, 144, 144, 146, 146, 153, 153, 160, 160, 167, 167, 172, 172, 174, 175, 189, 189, 190, 190, 217, 217, 223, 223, 237, 238, 252, 252, 267, 267, 280, 280], "q = (0, 1/2, 0)": [68, 68, 73, 73, 78, 78, 80, 80, 102, 102, 104, 104, 115, 115, 116, 116, 117, 117, 128, 128, 129, 129, 133, 133, 137, 137, 140, 140, 144, 144, 147, 147, 152, 152, 155, 155, 156, 156, 162, 162, 170, 170, 171, 171, 181, 181, 184, 184, 218, 218, 218, 218, 230, 230, 233, 233, 269, 269, 272, 272], "q = (0, 1/2, 1/2)": [68, 68, 73, 73, 78, 78, 79, 79, 104, 104, 105, 105, 113, 113, 116, 116, 116, 116, 123, 123, 131, 131, 135, 135, 139, 139, 139, 139, 144, 144, 146, 146, 151, 151, 156, 156, 157, 157, 160, 160, 170, 170, 171, 171, 180, 180, 184, 184, 217, 217, 218, 218, 230, 230, 233, 233, 269, 269, 272, 272], "q = (1/2, 1/2, 0)": [69, 69, 69, 69, 79, 79, 79, 79, 105, 105, 105, 105, 117, 117, 117, 117, 123, 123, 123, 123, 129, 129, 130, 130, 135, 135, 135, 135, 146, 146, 146, 146, 153, 153, 153, 153, 161, 161, 161, 161, 171, 171, 172, 172, 183, 183, 183, 183, 219, 219, 219, 219, 229, 229, 229, 229, 272, 272, 272, 272], "q = (1/2, 1/2, 1/2)": [69, 69, 69, 69, 79, 79, 79, 79, 105, 105, 105, 105, 117, 117, 117, 117, 124, 124, 124, 124, 128, 128, 128, 128, 139, 139, 139, 139, 142, 142, 142, 142, 155, 155, 155, 155, 160, 160, 160, 160, 171, 171, 171, 171, 184, 184, 184, 184, 219, 219, 219, 219, 229, 229, 229, 229, 272, 272, 272, 272]}, "dispersion_cm-1": {"(ζ, 0, 0)": {"ζ = 0": [0, 0, 0, 52, 57, 59, 61, 77, 79, 80, 85, 86, 86, 91, 94, 101, 102, 106, 108, 110, 113, 118, 120, 121, 124, 132, 133, 134, 137, 139, 142, 145, 148, 150, 150, 152, 156, 160, 161, 165, 165, 171, 174, 179, 183, 183, 192, 194, 213, 217, 222, 226, 241, 242, 243, 245, 266, 269, 277, 281], "ζ = 1/4*": [24, 30, 41, 49, 58, 64, 65, 73, 74, 76, 77, 84, 86, 92, 98, 100, 102, 103, 107, 111, 114, 118, 124, 124, 127, 127, 133, 135, 137, 138, 140, 147, 148, 148, 148, 154, 155, 163, 164, 164, 166, 172, 176, 179, 184, 185, 192, 192, 215, 217, 222, 225, 238, 240, 247, 250, 266, 268, 279, 281], "ζ = 1/2": [44, 44, 56, 56, 60, 60, 68, 68, 73, 73, 78, 78, 81, 81, 99, 99, 102, 103, 113, 113, 119, 119, 121, 121, 130, 130, 132, 132, 135, 135, 144, 144, 146, 146, 153, 153, 160, 160, 167, 167, 172, 172, 174, 175, 189, 189, 190, 190, 217, 217, 223, 223, 237, 238, 252, 252, 267, 267, 280, 280]}, "(0, ζ, 0)": {"ζ = 0": [0, 0, 0, 52, 57, 59, 61, 77, 79, 80, 85, 86, 86, 91, 94, 101, 102, 106, 108, 110, 113, 118, 120, 121, 124, 132, 133, 134, 137, 139, 142, 145, 148, 150, 150, 152, 156, 160, 161, 165, 165, 171, 174, 179, 183, 183, 192, 194, 213, 217, 222, 226, 241, 242, 243, 245, 266, 269, 277, 281], "ζ = 1/4*": [48, 54, 63, 74, 82, 82, 87, 87, 87, 96, 97, 98, 99, 101, 104, 109, 111, 112, 117, 118, 122, 123, 124, 127, 131, 133, 136, 137, 137, 138, 141, 142, 143, 148, 148, 151, 152, 157, 161, 163, 169, 173, 174, 178, 183, 184, 184, 185, 224, 225, 225, 226, 230, 230, 233, 233, 267, 268, 273, 277], "ζ = 1/2": [68, 68, 73, 73, 78, 78, 80, 80, 102, 102, 104, 104, 115, 115, 116, 116, 117, 117, 128, 128, 129, 129, 133, 133, 137, 137, 140, 140, 144, 144, 147, 147, 152, 152, 155, 155, 156, 156, 162, 162, 170, 170, 171, 171, 181, 181, 184, 184, 218, 218, 218, 218, 230, 230, 233, 233, 269, 269, 272, 272]}, "(0, 0, ζ)": {"ζ = 0": [0, 0, 0, 52, 57, 59, 61, 77, 79, 80, 85, 86, 86, 91, 94, 101, 102, 106, 108, 110, 113, 118, 120, 121, 124, 132, 133, 134, 137, 139, 142, 145, 148, 150, 150, 152, 156, 160, 161, 165, 165, 171, 174, 179, 183, 183, 192, 194, 213, 217, 222, 226, 241, 242, 243, 245, 266, 269, 277, 281], "ζ = 1/4*": [15, 16, 28, 43, 47, 64, 70, 74, 76, 80, 80, 82, 88, 91, 96, 97, 101, 107, 112, 113, 116, 118, 121, 122, 123, 130, 135, 136, 139, 140, 143, 146, 148, 150, 150, 154, 158, 160, 161, 164, 167, 171, 175, 178, 181, 181, 192, 195, 214, 216, 223, 225, 241, 241, 244, 246, 268, 274, 275, 285], "ζ = 1/2": [29, 29, 32, 32, 54, 54, 71, 71, 78, 78, 80, 80, 90, 90, 98, 98, 104, 104, 112, 112, 118, 118, 122, 122, 127, 127, 137, 137, 139, 139, 145, 145, 150, 150, 156, 156, 161, 161, 161, 162, 171, 171, 176, 176, 180, 180, 194, 194, 214, 215, 224, 224, 241, 241, 245, 245, 271, 271, 283, 284]}}, "density_of_states": {"bin_width_cm-1": 20, "percent_of_modes": [0, 1, 2, 9, 7, 13, 15, 16, 10, 7, 2, 10, 1, 6, 0]}, "mean_frequency_cm-1": 150, "mean_frequency_by_element_cm-1": {"La": 101, "Cr": 214, "Se": 144}, "debye_temperature_of_the_mean_frequency_K": 287, "widest_gap_cm-1": 18, "branch_groups": [{"branches": 48, "range_cm-1": [0, 195], "kinetic_energy_percent": {"Se": 70, "La": 25}}, {"branches": 8, "range_cm-1": [213, 252], "kinetic_energy_percent": {"Cr": 76, "Se": 23}}, {"branches": 4, "range_cm-1": [266, 285], "kinetic_energy_percent": {"Cr": 81, "Se": 19}}], "zero_point_energy_meV_per_atom": 27.8, "vibrational_free_energy_meV_per_atom": {"50 K": 27, "100 K": 23, "200 K": 2, "298 K": -30, "600 K": -171, "1000 K": -418}, "vibrational_entropy_J_per_K_mol_atoms": {"50 K": 3.7, "100 K": 12.5, "200 K": 26.5, "298 K": 35.8, "600 K": 52.8, "1000 K": 65.4}, "isochoric_heat_capacity_J_per_K_mol_atoms": {"50 K": 8.1, "100 K": 17.1, "200 K": 22.4, "298 K": 23.8, "600 K": 24.6, "1000 K": 24.8}, "isochoric_specific_heat_at_298_K_J_per_g_K": 0.278, "mean_on_site_force_constant_N_per_m": {"La": 94, "Cr": 152, "Se": 106}, "rms_displacement_along_one_axis_at_298_K_Å": {"La": 0.088, "Cr": 0.079, "Se": 0.083}, "rms_displacement_along_one_axis_at_0_K_Å": {"La": 0.037, "Cr": 0.042, "Se": 0.041}, "rms_displacement_by_axis_at_298_K_Å": {"La": {"a": 0.099, "b": 0.073, "c": 0.091}, "Cr": {"a": 0.08, "b": 0.077, "c": 0.079}, "Se": {"a": 0.085, "b": 0.081, "c": 0.084}}}, "ground_state": {"method": "r²SCAN", "program": "dft", "energy_above_hull_meV_per_atom": 0, "magnetic_order": "antiferromagnetic"}, "notes_on_the_results": {"notes": ["No Born charges could be had, so the LO–TO splitting is left out near Γ, and the top of each band of modes may be too low. So may the highest frequency, and any gap between the bands may be too wide or not be real.", "The zone's boundary is listed only where a wave doubles the cell. The softest mode there has 52% of its kinetic energy on Se, 37% on La and 11% on Cr, and moves the atoms mostly along a.", "The forces are those of its calculated antiferromagnetic order at 0 K.", "The remaining notes are on the crystal's structure and ground state.", "Without a U, the gap in r²SCAN of a compound with moments on an open d shell can be several times too narrow."]}, "run_times": {"this_property": ["r²SCAN single point, 61 runs (40 atoms, 64 k-points, spin-polarised): 54 s to 6.0 min each on 16 vCPUs (AMD EPYC), summing to 3.3 h.", "r²SCAN single point, 100 runs (80 atoms, 32 k-points, spin-polarised): 3.2 to 12 min each on 32 vCPUs, summing to 8.2 h.", "PBEsol+U single point, 2 runs (40 atoms, spin-polarised): 18 s (18 k-points) and 81 s (96 k-points) on 16 vCPUs (AMD EPYC).", "PBEsol+U single point, 5 runs (40 atoms, 18 k-points, spin-polarised): 50 s to 3.6 min each on 4 vCPUs, summing to 9.0 min.", "PBEsol+U single point (40 atoms, 48 k-points, spin-polarised): 4 s on one H100 GPU.", "PBEsol+U search for the lowest filling of the orbitals (40 atoms, 4 k-points, spin-polarised, light settings): 81 s on 4 vCPUs (Intel Xeon Platinum 8259CL).", "PBEsol+U relaxation (40 atoms, 24 k-points, spin-polarised, 6 steps): 1.9 min on 16 vCPUs (Intel Xeon).", "PBEsol+U single point with band energies (40 atoms, 48 k-points, bands at 61 k-points, spin-polarised): 1.8 min on 16 vCPUs (AMD EPYC).", "PBEsol+U single point with band energies (40 atoms, 48 k-points, bands at 5 k-points, spin-polarised): 4 s on one H100 GPU.", "phonopy, phonon spectrum and thermal properties from given force constants (20 atoms): 1 s on 4 vCPUs (AMD EPYC).", "phonopy, phonon density of states from given force constants (20 atoms): 1 s on 4 vCPUs (AMD EPYC).", "phonopy, phonon dispersion from given force constants (20 atoms): 1 s on 4 vCPUs (AMD EPYC).", "Together these used 317 vCPU-hours and 8 s of an H100."]}}